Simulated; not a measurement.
{"property": "hyperfine couplings of a paramagnetic defect, as ESR and ENDOR would see them", "host": "orthorhombic Si₂N₂O", "formula": "Si2N2O", "defect": "a vacancy of N next to a vacancy of Si", "symbol": "v_N–v_Si", "charge": 1, "spin_S": "1", "method": "Every coupling is calculated by DFT, and not measured, in the plane-wave PAW program VASP 6.6.1 (a patched build), with the tensors as in Szász, Hornos, Marsman and Gali (Phys. Rev. B 88, 075202). Each is under its method's name: the screened hybrid HSE06; DD-PBE0, an unscreened hybrid with a share of 1/ε∞ = 0.311 of exact exchange (with ε∞ from r²SCAN in our DFT code); the meta-GGA r²SCAN; or the GGA PBEsol. With less exact exchange a trapped carrier tends to spread further. The cell has 160 sites, on r²SCAN's lattice from our DFT code, with the Γ point alone, a cutoff of 400 eV and the PAW files N, O and Si_GW. The starting structure and the spin came from an earlier search over sites, shapes and spins, in r²SCAN and HSE06 in our DFT code. HSE06 relaxed it at that spin, aiming at forces under 0.05 eV/Å. Each method was then made self-consistent at that one structure and spin, from HSE06's orbitals. The contact term includes VASP's perturbative term for the core's polarisation at N and O, which VASP finds with a GGA's potential in every method. It leaves out the frozen core's polarisation at Si. No zero-field splitting is given, since this method can't give one for spins on heavier atoms or on separate anions. The calculation is scalar-relativistic, with no spin–orbit coupling, and so has no g shift and no orbital term. It has no vibrations either. Nuclear spins, moments and abundances are from EasySpin's table, after Stone (IAEA INDC(NDS)-0658 and 0650).", "lab_check": "For nuclei other than transition-metal guests' own, the method passed its check against 73 measured couplings of 45 centres: HSE06's median error in a coupling's size was 7%, with 65 within 30%. DD-PBE0's was 7%, r²SCAN's 10% and PBEsol's 19%. HSE06's median error in 16 measured quadrupole couplings' sizes was 8%, and 58 of 71 centres had the point group of their source's model. Signs weren't checked, and many of the measured values were read from abstracts or from others' tables. Another 8 measured centres have no finished calculation.", "known_error": "In tests in HSE06 on a few centres, the largest coupling of the atom with the most spin changed by up to 7% in a cell twice as large (5 centres, in SiC, AlN, Si₃N₄ and HfO₂), by up to 3% with a higher cutoff and finer grids (9 centres), and by under 1% when relaxed further (10). In the first two of those tests, weaker couplings changed by up to 11% and 6%. All of those were at the Γ point. For five more centres in smaller cells of InGaZnO₄, In₂O₃ and ZnO, three of them at a mean-value point, the higher cutoff and finer grids changed none by over 4%. In narrower gaps the spin reaches further, and the errors are larger: for Se⁺ in Si, in PBEsol, 512 sites on a mesh changed the nearest Si's coupling by about 20%, and a weaker one by over a factor of two. Each PAW file was tested on a few small radicals or free ions, against all-electron X2C in PySCF in the same functional, with the coupling's operator by our own code. Each isotope below has VASP's error in a for the worst test with s-like spin, and for the worst with pure p or d spin, whose a comes from polarisation alone, where there was such a test. Those errors are percentages of the all-electron HSE06 value, and a positive one lies on the side away from zero. With p or d spin, much of r²SCAN's and PBEsol's difference from HSE06 in a is this error in the core's treatment, so b and the atoms' spins compare the functionals more fairly. The field gradients weren't tested in that way. Quadrupole couplings of B, Zn, Ga, Ge and In may be somewhat off. Searching 61 defects again, with three times the random moves, found a lower state at 7 of their 183 stable charges (4%).", "definitions": "Couplings are for H = S·A·I, with the state's whole spin S, and include the sign of the isotope's magnetic moment. The isotropic part a is the contact term. The axial part b is half of the dipolar principal value of largest size, so an axial tensor has a + 2b along its axis and a − b across it. At g = 2, 28.0 MHz splits a line by 1 mT. Vzz is the electric field gradient's principal value of largest size, and η is |Vxx − Vyy|/|Vzz|. In the methods other than HSE06, b and Vzz are from the principal values whose axes lie nearest to HSE06's. An atom's spin is the net spin, in electrons, of all the space that is nearer to it than to any other atom, so a vacancy's is shared among its neighbours. The parts by angular momentum are those within its PAW sphere, which misses much of a diffuse orbital and can take in some of a neighbour's. Places are in Å from the defect's middle. They and the axes are in the Cartesian frame of the primitive cell below. A small v is a vacancy.", "structure_in_HSE06": {"in_words": "One Si lies between the sites, with 2 O at 1.63 to 1.64 Å and 2 N at 1.72 to 1.93 Å. A 3-fold site of N is empty, 2.49 Å from the Si. A 4-fold site of Si is empty, 1.71 Å from the Si. A 4-fold site of Si is empty, 1.54 Å from the Si. Of the host's other atoms, these have drawn together: Si–Si from 2.94 to 2.44 Å and N–N from 2.79 to 1.40 Å. A host's atom between the sites, with an empty site beside it, has sometimes just swung aside, with its bonds whole.", "atoms_as_element_x_y_z_spin": ["Si 0.68 0.33 0.33 0.02", "N -0.43 0.81 -1.17 0.41", "N -0.42 0.25 -2.45 0.47", "O 1.55 1.53 1.04 0.02", "Si -1.27 -1.64 1.06 0.00", "O 1.72 -0.53 -0.59 0.01", "Si -1.22 -2.99 -0.96 0.00", "N -0.17 -0.40 1.63 0.00", "N -1.07 2.62 1.97 0.86"]}, "spin_on_all_atoms_by_element": {"HSE06": {"N": 1.78, "O": 0.15, "Si": 0.06}, "DD-PBE0": {"N": 1.8, "O": 0.14, "Si": 0.06}, "r²SCAN": {"N": 1.77, "O": 0.18, "Si": 0.05}, "PBEsol": {"N": 1.7, "O": 0.23, "Si": 0.07}}, "isotopes": {"²⁹Si": {"I": "1/2", "γ/2π_MHz/T": -8.465, "natural_abundance_percent": 4.6832, "tests_on_radicals": {"with s-like spin": {"all_electron_a_in_HSE06_MHz": -416, "VASP's_error_percent": {"HSE06": 1, "r²SCAN": -5, "PBEsol": 2}}, "with pure p spin": {"all_electron_a_in_HSE06_MHz": -145, "VASP's_error_percent": {"HSE06": 3, "r²SCAN": -15, "PBEsol": 8}}, "VASP's_error_in_b_in_HSE06_percent": -1}}, "¹⁴N": {"I": "1", "γ/2π_MHz/T": 3.078, "Q_barn": 0.02044, "natural_abundance_percent": 99.632, "tests_on_radicals": {"with s-like spin": {"all_electron_a_in_HSE06_MHz": 127, "VASP's_error_percent": {"HSE06": 2, "r²SCAN": 13, "PBEsol": 5}}, "with pure p spin": {"all_electron_a_in_HSE06_MHz": 26.2, "VASP's_error_percent": {"HSE06": 6, "r²SCAN": 67, "PBEsol": 22}}, "VASP's_error_in_b_in_HSE06_percent": 3}}, "¹⁷O": {"I": "5/2", "γ/2π_MHz/T": -5.774, "Q_barn": -0.0256, "natural_abundance_percent": 0.038, "tests_on_radicals": {"with s-like spin": {"all_electron_a_in_HSE06_MHz": -275, "VASP's_error_percent": {"HSE06": 3, "r²SCAN": 15, "PBEsol": 6}}, "with pure p spin": {"all_electron_a_in_HSE06_MHz": -58.8, "VASP's_error_percent": {"HSE06": 5, "r²SCAN": 69, "PBEsol": 19}}, "VASP's_error_in_b_in_HSE06_percent": 2}}}, "about_the_shells": "No symmetry was imposed on the runs. The approximate point group has those of the crystal's operations that keep the nearby atoms within 0.07 Å (0.2 Å in a flexible network, if its bonds match), and the main spins and their couplings within 15%, in HSE06 or on a mesh if one was run. Spins and tensors are averaged over it, since the supercell and its k-point often have less symmetry than the defect. Where they split like nuclei by more than that, the group found is too low. A shell is the nuclei of one element that lie about as far from the defect's middle and whose principal values match within about 5% of the largest, by symmetry or by chance. Its values are their mean, and its place, neighbours and axis are those of one of them. Only the defect's own atoms, those with the most spin and the most strongly coupled are given, and none that lies nearly as close to the defect's image in the next cell. The values are for one frozen structure, whose spin can be gathered on fewer atoms than ESR finds. A real centre that hops or tunnels between like distortions shows their average, and one on another of the host's sites may differ.", "approximate_point_group": "C1", "shells": [{"nucleus": "²⁹Si", "count": 1, "role": "the defect's own", "place_Å": "0.68 0.33 0.33", "from_the_nearest_atom_with_the_most_spin_Å": 3.31, "neighbours": "2 O at 1.63 to 1.64 Å and 2 N at 1.72 to 1.93 Å", "spin_on_each_atom": {"HSE06": 0.016, "DD-PBE0": 0.015, "r²SCAN": 0.015, "PBEsol": 0.017}, "spin_in_its_sphere_in_HSE06": {"s": 0.002, "p": 0.005, "d": 0.003}, "isotropic_a_MHz": {"HSE06": -8.19, "DD-PBE0": -7.88, "r²SCAN": -8.39, "PBEsol": -9.11}, "axial_b_MHz": {"HSE06": -1.59, "DD-PBE0": -1.58, "r²SCAN": -1.59, "PBEsol": -1.57}, "principal_values_in_HSE06_MHz": [-11.4, -7.1, -6.1], "axis_of_b_in_HSE06": "0.34 -0.54 0.77"}, {"nucleus": "¹⁴N", "count": 1, "role": "the one with the most spin in HSE06", "place_Å": "-1.07 2.62 1.97", "neighbours": "2 Si at 1.72 Å", "spin_on_each_atom": {"HSE06": 0.86, "DD-PBE0": 0.872, "r²SCAN": 0.837, "PBEsol": 0.758}, "spin_in_its_sphere_in_HSE06": {"s": 0.019, "p": 0.54}, "isotropic_a_MHz": {"HSE06": 12.4, "DD-PBE0": 13.0, "r²SCAN": 24.7, "PBEsol": 9.31}, "core's_part_of_a_in_HSE06_MHz": -19.4, "axial_b_MHz": {"HSE06": 19.7, "DD-PBE0": 19.9, "r²SCAN": 19.5, "PBEsol": 17.2}, "principal_values_in_HSE06_MHz": [51.7, -7.52, -7.06], "axis_of_b_in_HSE06": "1.00 0.00 0.00", "quadrupole_coupling_eQVzz/h_MHz": {"HSE06": 5.4, "DD-PBE0": 5.47, "r²SCAN": 5.24, "PBEsol": 4.64}, "η_in_HSE06": 0.39}, {"nucleus": "¹⁴N", "count": 1, "place_Å": "-0.42 0.25 -2.45", "from_the_nearest_atom_with_the_most_spin_Å": 5.05, "neighbours": "1 N at 1.40 Å and 2 Si at 1.82 to 1.95 Å", "spin_on_each_atom": {"HSE06": 0.468, "DD-PBE0": 0.477, "r²SCAN": 0.458, "PBEsol": 0.423}, "spin_in_its_sphere_in_HSE06": {"s": 0.014, "p": 0.311}, "isotropic_a_MHz": {"HSE06": 10.9, "DD-PBE0": 12.0, "r²SCAN": 15.9, "PBEsol": 6.03}, "core's_part_of_a_in_HSE06_MHz": -12.3, "axial_b_MHz": {"HSE06": 12.4, "DD-PBE0": 12.7, "r²SCAN": 12.3, "PBEsol": 10.8}, "principal_values_in_HSE06_MHz": [35.8, -1.68, -1.36], "axis_of_b_in_HSE06": "0.99 -0.16 -0.02", "quadrupole_coupling_eQVzz/h_MHz": {"HSE06": 4.05, "DD-PBE0": 4.04, "r²SCAN": 4.18, "PBEsol": 4.03}, "η_in_HSE06": 0.94}, {"nucleus": "¹⁴N", "count": 1, "place_Å": "-0.43 0.81 -1.17", "from_the_nearest_atom_with_the_most_spin_Å": 3.67, "neighbours": "1 N at 1.40 Å and 2 Si at 1.87 to 1.93 Å", "spin_on_each_atom": {"HSE06": 0.41, "DD-PBE0": 0.413, "r²SCAN": 0.402, "PBEsol": 0.389}, "spin_in_its_sphere_in_HSE06": {"s": 0.012, "p": 0.272}, "isotropic_a_MHz": {"HSE06": 9.86, "DD-PBE0": 10.7, "r²SCAN": 14.2, "PBEsol": 5.97}, "core's_part_of_a_in_HSE06_MHz": -10.8, "axial_b_MHz": {"HSE06": 10.9, "DD-PBE0": 11.1, "r²SCAN": 10.8, "PBEsol": 9.95}, "principal_values_in_HSE06_MHz": [31.8, -1.27, -0.9], "axis_of_b_in_HSE06": "0.95 0.24 -0.22", "quadrupole_coupling_eQVzz/h_MHz": {"HSE06": 4.08, "DD-PBE0": 4.11, "r²SCAN": 4.21, "PBEsol": 3.93}, "η_in_HSE06": 0.63}, {"nucleus": "²⁹Si", "count": 2, "place_Å": "-1.22 4.16 1.22", "from_the_nearest_atom_with_the_most_spin_Å": 1.72, "neighbours": "1 O at 1.62 Å and 3 N at 1.72 to 1.74 Å", "spin_on_each_atom": {"HSE06": 0.006, "DD-PBE0": 0.006, "r²SCAN": 0.002, "PBEsol": 0.004}, "spin_in_its_sphere_in_HSE06": {"s": -0.004, "p": -0.007, "d": 0.007}, "isotropic_a_MHz": {"HSE06": 15.7, "DD-PBE0": 16.2, "r²SCAN": 16.5, "PBEsol": 14.1}, "axial_b_MHz": {"HSE06": -0.3, "DD-PBE0": -0.29, "r²SCAN": -0.27, "PBEsol": -0.35}, "principal_values_in_HSE06_MHz": [16.1, 15.9, 15.1], "axis_of_b_in_HSE06": "0.46 0.88 -0.08"}, {"nucleus": "¹⁷O", "count": 1, "place_Å": "-2.80 4.50 1.41", "from_the_nearest_atom_with_the_most_spin_Å": 2.62, "neighbours": "2 Si at 1.62 to 1.63 Å", "spin_on_each_atom": {"HSE06": 0.04, "DD-PBE0": 0.037, "r²SCAN": 0.047, "PBEsol": 0.059}, "spin_in_its_sphere_in_HSE06": {"s": 0.001, "p": 0.035}, "isotropic_a_MHz": {"HSE06": -3.42, "DD-PBE0": -3.82, "r²SCAN": -4.11, "PBEsol": -1.37}, "core's_part_of_a_in_HSE06_MHz": 3.01, "axial_b_MHz": {"HSE06": -3.77, "DD-PBE0": -3.55, "r²SCAN": -4.38, "PBEsol": -5.09}, "principal_values_in_HSE06_MHz": [-11.0, 0.4, 0.32], "axis_of_b_in_HSE06": "-0.36 0.89 -0.28", "quadrupole_coupling_eQVzz/h_MHz": {"HSE06": -5.26, "DD-PBE0": -5.32, "r²SCAN": -4.95, "PBEsol": -4.78}, "η_in_HSE06": 0.17}, {"nucleus": "¹⁷O", "count": 1, "place_Å": "-2.76 -0.99 -3.21", "from_the_nearest_atom_with_the_most_spin_Å": 6.53, "neighbours": "2 Si at 1.61 to 1.65 Å", "spin_on_each_atom": {"HSE06": 0.017, "DD-PBE0": 0.016, "r²SCAN": 0.02, "PBEsol": 0.024}, "spin_in_its_sphere_in_HSE06": {"s": 0.002, "p": 0.014}, "isotropic_a_MHz": {"HSE06": -7.67, "DD-PBE0": -7.63, "r²SCAN": -8.63, "PBEsol": -7.79}, "core's_part_of_a_in_HSE06_MHz": 1.03, "axial_b_MHz": {"HSE06": -1.55, "DD-PBE0": -1.48, "r²SCAN": -1.82, "PBEsol": -1.96}, "principal_values_in_HSE06_MHz": [-10.8, -6.14, -6.11], "axis_of_b_in_HSE06": "0.62 0.73 0.29", "quadrupole_coupling_eQVzz/h_MHz": {"HSE06": -5.76, "DD-PBE0": -5.8, "r²SCAN": -5.48, "PBEsol": -5.37}, "η_in_HSE06": 0.06}, {"nucleus": "²⁹Si", "count": 1, "place_Å": "-1.18 -1.29 -3.37", "from_the_nearest_atom_with_the_most_spin_Å": 6.61, "neighbours": "1 O at 1.61 Å and 3 N at 1.70 to 1.95 Å", "spin_on_each_atom": {"HSE06": 0.012, "DD-PBE0": 0.011, "r²SCAN": 0.011, "PBEsol": 0.014}, "spin_in_its_sphere_in_HSE06": {"s": 0.001, "p": 0.002, "d": 0.002}, "isotropic_a_MHz": {"HSE06": -6.82, "DD-PBE0": -6.25, "r²SCAN": -6.94, "PBEsol": -8.61}, "axial_b_MHz": {"HSE06": -1.25, "DD-PBE0": -1.22, "r²SCAN": -1.24, "PBEsol": -1.32}, "principal_values_in_HSE06_MHz": [-9.32, -5.79, -5.34], "axis_of_b_in_HSE06": "-0.01 0.88 0.47"}], "agreement_between_methods": {"about": "Each is against HSE06. The overlap is 1 − Σ|s − s′|/Σ(|s| + |s′|) over all atoms, and is 1 where their spins are the same. The counts and the mean are over the shells above that have a principal value of 5 MHz or more in HSE06, and the mean is of the changes' sizes, in the principal value whose axis lies nearest to that of HSE06's largest.", "DD-PBE0": {"overlap_of_the_atoms'_spins": 0.99, "shells_with_the_same_sign_of_a": "8 of 8", "same_strongest_shell": true, "mean_change_in_the_largest_principal_value_percent": 3}, "r²SCAN": {"overlap_of_the_atoms'_spins": 0.97, "shells_with_the_same_sign_of_a": "8 of 8", "same_strongest_shell": true, "mean_change_in_the_largest_principal_value_percent": 11}, "PBEsol": {"overlap_of_the_atoms'_spins": 0.91, "shells_with_the_same_sign_of_a": "8 of 8", "same_strongest_shell": true, "mean_change_in_the_largest_principal_value_percent": 14}}, "host_crystal": {"space_group": "Cmc2_1", "primitive_cell_Å": ["0.0000 0.0000 4.8559", "4.4423 2.7505 0.0000", "-4.4423 2.7505 0.0000"], "supercell_matrix": [[-2, 2, 1], [-2, -2, -1], [0, -2, 1]], "nearest_image_Å": 13.5}, "run_times": ["a rough start in PBEsol or PBEsol+U, an HSE06 relaxation, and the couplings in HSE06 and then in the three other methods, in VASP (158 atoms): 4,069 s on 16 vCPUs (AMD EPYC)."]}